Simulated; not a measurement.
{"formula": "TeO2", "space_group": "Pbca", "property": "shifts of the vibrations at Γ with pressure", "method": {"name": "harmonic modes at Γ, from force constants by displacements in r²SCAN+rVV10, in cells with 2% less and more volume, with the shape and atoms relaxed", "program": "The DFT code, with our own scripts for the modes and their slopes", "known_error": "In our tests on 14 insulators without moments, half of 62 measured slopes, all under 10 cm⁻¹ per GPa, were met within 0.4, and nine in ten within 1.1."}, "notes": ["A Grüneisen parameter is −d ln ν/d ln V, and a slope is that times the frequency over the bulk modulus, both at zero pressure and 0 K.", "Under 50 cm⁻¹ neither a Grüneisen parameter nor a slope counts as a value, since a small error in the forces can change them much.", "In our tests, two codes' Grüneisen parameters differed by up to 0.15 for lines above 170 cm⁻¹, and mostly by up to 0.4 for those from 90 to 150, and none under 90 was compared. For a line near 90 cm⁻¹ that pressure softens fast, they were −5.9 and −4.4.", "Polar modes are taken at their transverse frequencies.", "The values leave out spin–orbit coupling.", "The remaining notes are on the crystal's structure and ground state.", "A crystal with this formula and space group has been made, but this one began from another, predicted structure, and needn't have the same arrangement of atoms.", "The gap in r²SCAN+rVV10 is typically 20 to 30% too narrow, by our tests."], "structure": {"cell": {"a": 5.21, "b": 13.784, "c": 5.105}, "sites": [["Te", "8c", 0.1869, 0.1276, 0.0755], ["O", "8c", 0.0171, 0.2076, 0.3325], ["O", "8c", 0.1375, 0.5476, 0.3272]], "relaxed_in": "r²SCAN+rVV10", "starting_structure": "a calculated one from the Alexandria database"}, "values": {"highest_mode_slope_cm-1_per_GPa": 4.6, "highest_mode_gruneisen_parameter": 0.18, "least_gruneisen_parameter_of_modes_from_50_cm-1": -0.9, "modes": [{"frequency_cm-1": 22, "symmetry": "B2u", "allowed_in": "infrared", "gruneisen_parameter": null, "slope_cm-1_per_GPa": null, "kinetic_energy_and_motion": "Te 73%, O 27%"}, {"frequency_cm-1": 41, "symmetry": "B2g", "allowed_in": "Raman", "gruneisen_parameter": null, "slope_cm-1_per_GPa": null, "kinetic_energy_and_motion": "Te 81%, O 19%"}, {"frequency_cm-1": 44, "symmetry": "Au", "allowed_in": "neither Raman nor infrared", "gruneisen_parameter": null, "slope_cm-1_per_GPa": null, "kinetic_energy_and_motion": "Te 77%, O 23%"}, {"frequency_cm-1": 46, "symmetry": "Ag", "allowed_in": "Raman", "gruneisen_parameter": null, "slope_cm-1_per_GPa": null, "kinetic_energy_and_motion": "Te 77%, O 23%"}, {"frequency_cm-1": 48, "symmetry": "B1g", "allowed_in": "Raman", "gruneisen_parameter": null, "slope_cm-1_per_GPa": null, "kinetic_energy_and_motion": "Te 71%, O 29%"}, {"frequency_cm-1": 54, "symmetry": "B1u", "allowed_in": "infrared", "gruneisen_parameter": -0.9, "slope_cm-1_per_GPa": -1.6, "kinetic_energy_and_motion": "Te 73%, O 27%"}, {"frequency_cm-1": 70, "symmetry": "B3u", "allowed_in": "infrared", "gruneisen_parameter": 2.4, "slope_cm-1_per_GPa": 5.8, "kinetic_energy_and_motion": "Te 73%, O 27%"}, {"frequency_cm-1": 85, "symmetry": "B1g", "allowed_in": "Raman", "gruneisen_parameter": 2.2, "slope_cm-1_per_GPa": 6.5, "kinetic_energy_and_motion": "Te 80%, O 20%"}, {"frequency_cm-1": 86, "symmetry": "B3g", "allowed_in": "Raman", "gruneisen_parameter": 2.3, "slope_cm-1_per_GPa": 6.8, "kinetic_energy_and_motion": "Te 84%, O 16%"}, {"frequency_cm-1": 90, "symmetry": "Ag", "allowed_in": "Raman", "gruneisen_parameter": 1.7, "slope_cm-1_per_GPa": 5.5, "kinetic_energy_and_motion": "Te 58%, O 42%"}, {"frequency_cm-1": 100, "symmetry": "Au", "allowed_in": "neither Raman nor infrared", "gruneisen_parameter": -0.1, "slope_cm-1_per_GPa": -0.5, "kinetic_energy_and_motion": "Te 97%"}, {"frequency_cm-1": 107, "symmetry": "B2g", "allowed_in": "Raman", "gruneisen_parameter": 0.5, "slope_cm-1_per_GPa": 1.9, "kinetic_energy_and_motion": "Te 93%"}, {"frequency_cm-1": 115, "symmetry": "B3g", "allowed_in": "Raman", "gruneisen_parameter": -0.1, "slope_cm-1_per_GPa": -0.2, "kinetic_energy_and_motion": "Te 98%"}, {"frequency_cm-1": 157, "symmetry": "B1u", "allowed_in": "infrared", "gruneisen_parameter": -0.2, "slope_cm-1_per_GPa": -1.2, "kinetic_energy_and_motion": "O 74%, Te 26%"}, {"frequency_cm-1": 162, "symmetry": "Ag", "allowed_in": "Raman", "gruneisen_parameter": 0.0, "slope_cm-1_per_GPa": 0.2, "kinetic_energy_and_motion": "O 71%, Te 29%"}, {"frequency_cm-1": 164, "symmetry": "B3u", "allowed_in": "infrared", "gruneisen_parameter": 0.2, "slope_cm-1_per_GPa": 0.9, "kinetic_energy_and_motion": "O 87%"}, {"frequency_cm-1": 167, "symmetry": "B1g", "allowed_in": "Raman", "gruneisen_parameter": 0.0, "slope_cm-1_per_GPa": -0.3, "kinetic_energy_and_motion": "O 81%, Te 19%"}, {"frequency_cm-1": 183, "symmetry": "B2u", "allowed_in": "infrared", "gruneisen_parameter": 0.62, "slope_cm-1_per_GPa": 4.0, "kinetic_energy_and_motion": "O 82%, Te 18%"}, {"frequency_cm-1": 185, "symmetry": "B2g", "allowed_in": "Raman", "gruneisen_parameter": 0.72, "slope_cm-1_per_GPa": 4.6, "kinetic_energy_and_motion": "O 91%"}, {"frequency_cm-1": 191, "symmetry": "Au", "allowed_in": "neither Raman nor infrared", "gruneisen_parameter": 0.74, "slope_cm-1_per_GPa": 4.9, "kinetic_energy_and_motion": "O 89%"}, {"frequency_cm-1": 199, "symmetry": "Ag", "allowed_in": "Raman", "gruneisen_parameter": 0.33, "slope_cm-1_per_GPa": 2.3, "kinetic_energy_and_motion": "O 62%, Te 38%"}, {"frequency_cm-1": 214, "symmetry": "B3g", "allowed_in": "Raman", "gruneisen_parameter": 0.68, "slope_cm-1_per_GPa": 5.1, "kinetic_energy_and_motion": "O 78%, Te 22%"}, {"frequency_cm-1": 215, "symmetry": "B3u", "allowed_in": "infrared", "gruneisen_parameter": 0.53, "slope_cm-1_per_GPa": 4.0, "kinetic_energy_and_motion": "O 59%, Te 41%"}, {"frequency_cm-1": 224, "symmetry": "B1g", "allowed_in": "Raman", "gruneisen_parameter": 0.53, "slope_cm-1_per_GPa": 4.2, "kinetic_energy_and_motion": "O 65%, Te 35%"}, {"frequency_cm-1": 231, "symmetry": "Ag", "allowed_in": "Raman", "gruneisen_parameter": 0.22, "slope_cm-1_per_GPa": 1.8, "kinetic_energy_and_motion": "Te 59%, O 41%"}, {"frequency_cm-1": 233, "symmetry": "B2u", "allowed_in": "infrared", "gruneisen_parameter": 0.62, "slope_cm-1_per_GPa": 5.1, "kinetic_energy_and_motion": "O 73%, Te 27%"}, {"frequency_cm-1": 247, "symmetry": "B1g", "allowed_in": "Raman", "gruneisen_parameter": 0.37, "slope_cm-1_per_GPa": 3.2, "kinetic_energy_and_motion": "Te 66%, O 34%"}, {"frequency_cm-1": 247, "symmetry": "B3u", "allowed_in": "infrared", "gruneisen_parameter": 0.45, "slope_cm-1_per_GPa": 3.9, "kinetic_energy_and_motion": "Te 57%, O 43%"}, {"frequency_cm-1": 249, "symmetry": "Au", "allowed_in": "neither Raman nor infrared", "gruneisen_parameter": 0.15, "slope_cm-1_per_GPa": 1.3, "kinetic_energy_and_motion": "Te 93%"}, {"frequency_cm-1": 256, "symmetry": "B1u", "allowed_in": "infrared", "gruneisen_parameter": 0.18, "slope_cm-1_per_GPa": 1.6, "kinetic_energy_and_motion": "Te 94%"}, {"frequency_cm-1": 258, "symmetry": "B3g", "allowed_in": "Raman", "gruneisen_parameter": 0.36, "slope_cm-1_per_GPa": 3.2, "kinetic_energy_and_motion": "Te 78%, O 22%"}, {"frequency_cm-1": 259, "symmetry": "B2u", "allowed_in": "infrared", "gruneisen_parameter": 0.4, "slope_cm-1_per_GPa": 3.6, "kinetic_energy_and_motion": "Te 71%, O 29%"}, {"frequency_cm-1": 260, "symmetry": "B2g", "allowed_in": "Raman", "gruneisen_parameter": 0.22, "slope_cm-1_per_GPa": 2.0, "kinetic_energy_and_motion": "Te 93%"}, {"frequency_cm-1": 344, "symmetry": "Au", "allowed_in": "neither Raman nor infrared", "gruneisen_parameter": 0.11, "slope_cm-1_per_GPa": 1.4, "kinetic_energy_and_motion": "O 96%"}, {"frequency_cm-1": 344, "symmetry": "B1u", "allowed_in": "infrared", "gruneisen_parameter": 0.14, "slope_cm-1_per_GPa": 1.7, "kinetic_energy_and_motion": "O 90%"}, {"frequency_cm-1": 345, "symmetry": "B3g", "allowed_in": "Raman", "gruneisen_parameter": 0.2, "slope_cm-1_per_GPa": 2.4, "kinetic_energy_and_motion": "O 97%"}, {"frequency_cm-1": 346, "symmetry": "B2g", "allowed_in": "Raman", "gruneisen_parameter": 0.17, "slope_cm-1_per_GPa": 2.1, "kinetic_energy_and_motion": "O 92%"}, {"frequency_cm-1": 359, "symmetry": "Ag", "allowed_in": "Raman", "gruneisen_parameter": 0.54, "slope_cm-1_per_GPa": 6.8, "kinetic_energy_and_motion": "O 81%, Te 19%; stretches Te–O"}, {"frequency_cm-1": 359, "symmetry": "B2u", "allowed_in": "infrared", "gruneisen_parameter": 0.36, "slope_cm-1_per_GPa": 4.5, "kinetic_energy_and_motion": "O 85%; stretches Te–O"}, {"frequency_cm-1": 363, "symmetry": "B3u", "allowed_in": "infrared", "gruneisen_parameter": 0.57, "slope_cm-1_per_GPa": 7.2, "kinetic_energy_and_motion": "O 84%, Te 16%; stretches Te–O"}, {"frequency_cm-1": 404, "symmetry": "B1g", "allowed_in": "Raman", "gruneisen_parameter": 0.95, "slope_cm-1_per_GPa": 13.4, "kinetic_energy_and_motion": "O 89%; stretches Te–O"}, {"frequency_cm-1": 452, "symmetry": "B2g", "allowed_in": "Raman", "gruneisen_parameter": 0.03, "slope_cm-1_per_GPa": 0.5, "kinetic_energy_and_motion": "O 97%; stretches Te–O"}, {"frequency_cm-1": 454, "symmetry": "B3g", "allowed_in": "Raman", "gruneisen_parameter": 0.16, "slope_cm-1_per_GPa": 2.5, "kinetic_energy_and_motion": "O 97%; stretches Te–O"}, {"frequency_cm-1": 456, "symmetry": "Au", "allowed_in": "neither Raman nor infrared", "gruneisen_parameter": 0.12, "slope_cm-1_per_GPa": 1.9, "kinetic_energy_and_motion": "O 96%; stretches Te–O"}, {"frequency_cm-1": 481, "symmetry": "B1u", "allowed_in": "infrared", "gruneisen_parameter": 0.25, "slope_cm-1_per_GPa": 4.2, "kinetic_energy_and_motion": "O 98%; stretches Te–O"}, {"frequency_cm-1": 494, "symmetry": "B3u", "allowed_in": "infrared", "gruneisen_parameter": 0.28, "slope_cm-1_per_GPa": 4.9, "kinetic_energy_and_motion": "O 100%; stretches Te–O"}, {"frequency_cm-1": 499, "symmetry": "Ag", "allowed_in": "Raman", "gruneisen_parameter": 0.33, "slope_cm-1_per_GPa": 5.8, "kinetic_energy_and_motion": "O 99%; stretches Te–O"}, {"frequency_cm-1": 500, "symmetry": "B1u", "allowed_in": "infrared", "gruneisen_parameter": 0.33, "slope_cm-1_per_GPa": 5.7, "kinetic_energy_and_motion": "O 97%; stretches Te–O"}, {"frequency_cm-1": 504, "symmetry": "B2u", "allowed_in": "infrared", "gruneisen_parameter": 0.23, "slope_cm-1_per_GPa": 4.0, "kinetic_energy_and_motion": "O 98%; stretches Te–O"}, {"frequency_cm-1": 510, "symmetry": "B2g", "allowed_in": "Raman", "gruneisen_parameter": 0.4, "slope_cm-1_per_GPa": 7.2, "kinetic_energy_and_motion": "O 98%; stretches Te–O"}, {"frequency_cm-1": 513, "symmetry": "B1g", "allowed_in": "Raman", "gruneisen_parameter": 0.43, "slope_cm-1_per_GPa": 7.7, "kinetic_energy_and_motion": "O 100%; stretches Te–O"}, {"frequency_cm-1": 515, "symmetry": "Au", "allowed_in": "neither Raman nor infrared", "gruneisen_parameter": 0.44, "slope_cm-1_per_GPa": 8.0, "kinetic_energy_and_motion": "O 99%; stretches Te–O"}, {"frequency_cm-1": 523, "symmetry": "B3g", "allowed_in": "Raman", "gruneisen_parameter": 0.49, "slope_cm-1_per_GPa": 9.0, "kinetic_energy_and_motion": "O 99%; stretches Te–O"}, {"frequency_cm-1": 541, "symmetry": "B2u", "allowed_in": "infrared", "gruneisen_parameter": 0.04, "slope_cm-1_per_GPa": 0.7, "kinetic_energy_and_motion": "O 90%; stretches Te–O"}, {"frequency_cm-1": 598, "symmetry": "Ag", "allowed_in": "Raman", "gruneisen_parameter": 0.05, "slope_cm-1_per_GPa": 1.1, "kinetic_energy_and_motion": "O 85%, Te 15%; stretches Te–O"}, {"frequency_cm-1": 613, "symmetry": "B3u", "allowed_in": "infrared", "gruneisen_parameter": 0.05, "slope_cm-1_per_GPa": 1.1, "kinetic_energy_and_motion": "O 86%; stretches Te–O"}, {"frequency_cm-1": 633, "symmetry": "B1g", "allowed_in": "Raman", "gruneisen_parameter": 0.2, "slope_cm-1_per_GPa": 4.5, "kinetic_energy_and_motion": "O 85%, Te 15%; stretches Te–O"}, {"frequency_cm-1": 633, "symmetry": "B3g", "allowed_in": "Raman", "gruneisen_parameter": 0.14, "slope_cm-1_per_GPa": 3.1, "kinetic_energy_and_motion": "O 96%; stretches Te–O"}, {"frequency_cm-1": 636, "symmetry": "Au", "allowed_in": "neither Raman nor infrared", "gruneisen_parameter": 0.1, "slope_cm-1_per_GPa": 2.3, "kinetic_energy_and_motion": "O 95%; stretches Te–O"}, {"frequency_cm-1": 641, "symmetry": "B2g", "allowed_in": "Raman", "gruneisen_parameter": 0.04, "slope_cm-1_per_GPa": 0.8, "kinetic_energy_and_motion": "O 95%; stretches Te–O"}, {"frequency_cm-1": 650, "symmetry": "B1u", "allowed_in": "infrared", "gruneisen_parameter": 0.12, "slope_cm-1_per_GPa": 2.8, "kinetic_energy_and_motion": "O 96%; stretches Te–O"}, {"frequency_cm-1": 659, "symmetry": "B1u", "allowed_in": "infrared", "gruneisen_parameter": -0.03, "slope_cm-1_per_GPa": -0.6, "kinetic_energy_and_motion": "O 93%; stretches Te–O"}, {"frequency_cm-1": 677, "symmetry": "Ag", "allowed_in": "Raman", "gruneisen_parameter": 0.22, "slope_cm-1_per_GPa": 5.2, "kinetic_energy_and_motion": "O 97%; stretches Te–O"}, {"frequency_cm-1": 679, "symmetry": "B3u", "allowed_in": "infrared", "gruneisen_parameter": 0.19, "slope_cm-1_per_GPa": 4.5, "kinetic_energy_and_motion": "O 95%; stretches Te–O"}, {"frequency_cm-1": 681, "symmetry": "Au", "allowed_in": "neither Raman nor infrared", "gruneisen_parameter": 0.07, "slope_cm-1_per_GPa": 1.6, "kinetic_energy_and_motion": "O 92%; stretches Te–O"}, {"frequency_cm-1": 687, "symmetry": "B2u", "allowed_in": "infrared", "gruneisen_parameter": 0.18, "slope_cm-1_per_GPa": 4.3, "kinetic_energy_and_motion": "O 97%; stretches Te–O"}, {"frequency_cm-1": 689, "symmetry": "B1g", "allowed_in": "Raman", "gruneisen_parameter": 0.21, "slope_cm-1_per_GPa": 5.1, "kinetic_energy_and_motion": "O 97%; stretches Te–O"}, {"frequency_cm-1": 707, "symmetry": "B2g", "allowed_in": "Raman", "gruneisen_parameter": 0.23, "slope_cm-1_per_GPa": 5.6, "kinetic_energy_and_motion": "O 93%; stretches Te–O"}, {"frequency_cm-1": 716, "symmetry": "B3g", "allowed_in": "Raman", "gruneisen_parameter": 0.18, "slope_cm-1_per_GPa": 4.6, "kinetic_energy_and_motion": "O 92%; stretches Te–O"}], "bulk_modulus_GPa": 29, "percent_change_of_axes_for_1_percent_of_volume": {"a": 0.11, "b": 0.14, "c": 0.76}}, "measured": ["Measured: bulk modulus 51.3 GPa (orthorhombic)."], "ground_state": {"method": "r²SCAN+rVV10", "program": "dft", "energy_above_hull_meV_per_atom": 9, "magnetic_order": "none"}, "notes_on_the_results": {"notes": ["A separate calculation of its harmonic spectrum, by frozen waves, found no imaginary mode at its own wavevectors.", "The remaining notes are on the crystal's structure and ground state.", "The crystal lies 9 meV per atom above another structure of this formula, a measured one (COD 1530871) in space group P4_32_12, whose strongest bonds, judged by their lengths, form a three-dimensional network."]}, "run_times": {"this_property": ["r²SCAN+rVV10 relaxation in a fixed cell, 6 runs (24 atoms, 100 k-points): from 9 s (1 step) to 35 s (5 steps) on 16 vCPUs (AMD EPYC), summing to 2.1 min.", "r²SCAN+rVV10 finite-difference Γ-point phonons with their ground state, 3 runs (24 atoms, 32 k-points): 85 s to 2.6 min each on 16 vCPUs (AMD EPYC), summing to 5.7 min.", "Together these used 2.1 vCPU-hours."]}}